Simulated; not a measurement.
{"formula": "TiPd5Au4", "space_group": "C2/m", "property": "relaxed structure and formation energy", "method": {"name": "r²SCAN", "program": "our DFT code", "known_error": "On alloys and other crystals with few anions or none in our tests, it missed measured formation enthalpies by 0.05 eV per atom and volumes by 1.5% on average. Its competing phases and elements may have used any of our builds. Put on one zero, their energies agreed within 0.13 meV per atom in nine of ten, but about one magnetic run in fifty ended in another state."}, "notes": ["A learned potential took the relaxation's first steps, and DFT finished it. No distortion of lower symmetry was looked for, except any that an order of spins or orbitals brings, so the crystal may be unstable against one.", "The values with spin–orbit coupling rest on a further run, with no atom moved. All the others leave it out. In our tests on six compounds, our DFT code and VASP differed by 0.01 eV per atom on average in the coupling's effect on the formation energy.", "The hull is built from a list of measured and predicted phases of these elements, in the same method. Most of those were relaxed by a learned potential and then loosely by DFT, which in a few left the potential's cell as it was.", "In our tests the cohesive energies of 22 transition metals missed by 0.4 eV per atom on average, and a compound carries its elements' errors in proportion.", "The states at the Fermi level are averaged over about 0.1 eV.", "A label such as Pd1 counts that element's sites, in the structure's order.", "The formation energy is relative to ω-Ti (lower in r²SCAN than its usual form), fcc Pd (ferromagnetic in r²SCAN, unlike the real metal; the moments lower that metal by about 10 meV per Pd atom) and fcc Au.", "Our list of phases has no other structure of this formula, so none was compared."], "structure": {"cell": {"a": 14.522, "b": 3.947, "c": 5.63, "beta": 100.64}, "sites": [["Ti", "2a", 0, 0, 0], ["Pd", "2c", 0, 0, 0.5], ["Pd", "4i", 0.1995, 0, 0.6062], ["Pd", "4i", 0.4073, 0, 0.1872], ["Au", "4i", 0.1986, 0, 0.1029], ["Au", "4i", 0.4002, 0, 0.6887]], "relaxed_in": "r²SCAN", "before_relaxation": {"source": "a calculated one from the Alexandria database", "space_group": "C2/m", "cell": {"a": 14.666, "b": 3.988, "c": 5.672, "beta": 100.54}, "sites": [["Ti", "2a", 0, 0, 0], ["Pd", "2c", 0, 0, 0.5], ["Pd", "4i", 0.1998, 0, 0.6059], ["Pd", "4i", 0.4071, 0, 0.1875], ["Au", "4i", 0.1986, 0, 0.103], ["Au", "4i", 0.4005, 0, 0.6889]]}}, "values": {"formation_energy_eV_per_atom": -0.296, "energy_above_hull_meV_per_atom": 44, "cohesive_energy_eV_per_atom": 4.18, "band_gap_eV": 0.0, "states_at_fermi_level_per_eV_per_atom": 0.42, "unenhanced_sommerfeld_coefficient_mJ_per_K2_per_mol_of_atoms": 0.99, "density_g_per_cm3": 14.32, "volume_Å3_per_atom": 15.86, "magnetic_order": "none", "formation_energy_with_spin_orbit_eV_per_atom": -0.309, "band_gap_with_spin_orbit_eV": 0.0, "states_at_fermi_level_with_spin_orbit_per_eV_per_atom": 0.41, "dimensions_of_bonding": 3, "is_polar": false, "nearest_neighbours_Å": {"Ti–Pd": 2.71, "Pd–Au": 2.75}, "neighbours": {"Ti": "6 Pd (4 at 2.71 and 2 at 2.82 Å) and 6 Au (2 at 2.84 and 4 at 2.85 Å) [cuboctahedron]", "Pd1": "4 Au at 2.77 Å, 2 Ti at 2.82 Å and 6 Pd (4 at 2.82 and 2 at 2.85 Å) [cuboctahedron]", "Pd2": "7 Au at 2.80 to 2.87 Å and 5 Pd (3 at 2.85 and 2 at 2.88 Å) [cuboctahedron]", "Pd3": "2 Ti at 2.71 Å, 6 Au at 2.75 to 2.98 Å and 4 Pd (2 at 2.82 and 2 at 2.88 Å) [cuboctahedron]", "Au1": "7 Pd at 2.80 to 2.98 Å, 4 Au (2 at 2.82 and 2 at 2.85 Å) and 1 Ti at 2.84 Å [cuboctahedron]", "Au2": "8 Pd at 2.75 to 2.87 Å, 2 Au at 2.82 Å and 2 Ti at 2.85 Å [cuboctahedron]"}, "shortest_distances_of_other_pairs_Å": {"Ti–Ti": 3.95}, "lowest_mixture_of_other_formulas": [{"formula": "TiPd6Au5", "space_group": "Cmmm", "share_of_atoms": 0.48, "formation_energy_eV_per_atom": -0.308, "structure_is_from": "Alexandria"}, {"formula": "TiPd4Au4", "space_group": "I4/mmm", "share_of_atoms": 0.36, "formation_energy_eV_per_atom": -0.354, "structure_is_by_analogy": true}, {"formula": "TiPd5Au2", "space_group": "I4/mmm", "share_of_atoms": 0.16, "formation_energy_eV_per_atom": -0.4, "structure_is_by_analogy": true}], "energy_above_that_mixture_meV_per_atom": 44}, "notes_on_the_results": {"notes": ["No lower state came from starting with parallel or opposed spins."]}, "run_times": {"relaxation_and_ground_state": ["The learned potential PET-MAD, first guess at the structure, which DFT may not use (10 atoms): 13 s on 4 vCPUs (AMD EPYC).", "Our DFT code, r²SCAN single point, 6 runs (10 atoms): from 12 s (72 k-points, spin-polarised) to 32 s (288 k-points, light settings) on 4 vCPUs, summing to 2.5 min.", "Our DFT code, r²SCAN single point, 8 runs: from 4 s (10 atoms, 200 k-points, spin-polarised, light settings) to 26 s (20 atoms, 120 k-points, spin-polarised, light settings) on 16 vCPUs, summing to 1.9 min.", "Our DFT code, r²SCAN relaxation, 2 runs (10 atoms): 9 s (240 k-points, 5 steps) and 17 s (588 k-points, 4 steps) on 16 vCPUs (AMD EPYC).", "Our DFT code, r²SCAN single point with band energies (10 atoms, 280 k-points, bands at 404 k-points): 20 s on 16 vCPUs (AMD EPYC).", "Our DFT code, r²SCAN single point with density of states (10 atoms, 135 k-points, 1,080-point k-mesh for the density of states): 7 s on 16 vCPUs (AMD EPYC).", "Our DFT code, r²SCAN+SOC single point with density of states (10 atoms, 135 k-points, 1,080-point k-mesh for the density of states): 49 s on 16 vCPUs (Intel Xeon).", "Together these used 68 vCPU-minutes."]}}